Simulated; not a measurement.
{"step": "Rh(Me-amd)(CO)2* → Rh(CH3NC(CH3)NCH2)(CO)2* + H*", "abbreviations": {"Me-amd": "N,N'-dimethylacetamidinate, C4H9N2"}, "face": "Rh(111)", "about": "Part of a network of reactions for the thermal atomic layer deposition of Rh on itself. The slab was cut from the crystal at rev-vdW-DF2's lattice (a = 3.811 Å), and is 6.6 Å thick, with its lowest 50% of atoms held. In rev-vdW-DF2's tests of this slab with Cl, CO and an adatom, a finer k-mesh than the energies' moved an energy of adsorption by up to 0.01 eV (0.6%), a wider cell (where the site was the same) by 0.04 eV (2.1%), and more held layers by 0.06 eV (3.0%), where the percentages are of those energies' mean size. The clean slab has no moment in rev-vdW-DF2, but r²SCAN+rVV10 has a magnetic state that is 3 meV an atom lower, which isn't used.", "method": "Plane-wave PAW DFT in our DFT code. rev-vdW-DF2 made the structures and vibrations, from starts that learned potentials proposed, and r²SCAN+rVV10, optB88-vdW and RPBE are single points on those structures. optB88-vdW is close kin to rev-vdW-DF2, so their agreement shows little, and RPBE has no dispersion, so it binds large fragments too weakly. A star marks what is adsorbed. Each fragment is alone in its cell on a clean face, where a film that grows is crowded and rough. Energies are electronic, with no zero-point energy unless they say so. The slab is Rh100, with its lowest 50 atoms held, in a cell of 1.57 nm² by 25 Å, with a dipole correction. Its k-mesh is 2×2 shifted for structures and 3×3 for energies, which are extrapolated from a Gaussian smearing of 0.2 eV. Each energy had a search for lower electronic states. rev-vdW-DF2's also tested for a magnet, and the other methods have spin only where it found one. Wavenumbers are with the slab held still, so by the reduced mass the stretch of a bond to one of its atoms is too low, by up to about half where that atom is much the lighter. Reactants and products are each at their lowest found, and apart, from runs that aren't among those timed here. For a metal complex that any cycle doses, a whole silane, H2, O2, O3 and N2O, that is only among the forms in which it lands from the gas. Free molecules and solids were relaxed in rev-vdW-DF2 too, in cells and meshes of their own, and each method has one cutoff for them and the slab. Atoms count as bonded within 1.22 times the sum of their covalent radii plus 0.1 Å, and hollows of different stacking aren't told apart.", "search": "The learned potential PET-MAD began 18 scans and 40 guesses with the bonds half made, and refined the lowest, which it also tried at 24 other places. Another learned potential climbed from 32 copies of the lowest tops. DFT tried 4 of the lowest paths, and a lower one may exist. Moves between sites and conformers are taken to be faster than the step. One calculator jumped between all these structures, which is the likely cause of any warning on its trajectory's energy.", "known_errors": ["Against 15 barriers of small molecules on Ru, Rh, Ir and NiAl, derived from measurements (three are those of functionals that match molecular beams, one of them RPBE), the mean absolute error was 0.41 eV (46% of the mean size) in rev-vdW-DF2, 0.50 (55%) in r²SCAN+rVV10, 0.35 (39%) in optB88-vdW and 0.16 (18%) in RPBE. On average rev-vdW-DF2 put the 7 from the gas 0.56 eV (77%) too low, the 5 splittings on the surface 0.29 eV (31%) too low and the 3 recombinations 0.28 eV (22%) too high. In rev-vdW-DF2, 29 differences between them of over 0.2 eV (0.87 on average) were 58% off, and 86% had the right sign. So rev-vdW-DF2 missed our pass mark (0.2 eV and 25%, with differences under 50% off and 85% right in sign). RPBE met it. Trends between faces are barely tested. No measured case had a halogen, a precursor or a large ligand, or was on Mo or a silicide.", "In all 26 whole reactions that were checked against tabulated enthalpies (of metal halides, carbonyls and RuO₄), all four methods put the way from the gaseous precursor to the film too far uphill, by a mean 1.6 to 1.9 eV a molecule (47% to 57% of the mean size). Their spread doesn't show this error, and how it's shared among the steps is unknown.", "A random 162 steps were searched again on PET-MAD alone, about three times as hard and from another seed. In rev-vdW-DF2 its top was over 0.1 eV lower (about 14% of a typical barrier) in 24, and that much higher in 11. Only 10 of the lower ones were converged saddles that lead to the products, and those were at most 0.5 eV lower.", "As a test of the program alone, VASP made r²SCAN+rVV10 single points on the same structures for 1099 steps of smaller fragments without spin. Its barriers differed from our DFT code's by a mean 0.004 eV (0.6% of their mean size), and by at most 0.03."], "outcome": "The top is a saddle that was converged on DFT's forces, with a negative curvature along its mode. DFT relaxations from its two sides gave the structures before and after it. Those could stop at 0.05 eV/Å, so either may be a shelf and no true minimum.", "top_above_the_reactants_eV": {"rev-vdW-DF2": 0.7, "r²SCAN+rVV10": 0.82, "optB88-vdW": 0.71, "RPBE": 0.42, "range": "0.40 eV, 60% of their mean size (0.12 eV without RPBE)"}, "top_above_the_free_molecule_eV": {"rev-vdW-DF2": -2.86, "r²SCAN+rVV10": -3.4, "optB88-vdW": -2.8, "RPBE": -0.56, "range": "2.84 eV, 118% of their mean size (0.60 eV without RPBE)", "signs": "agree"}, "reaction_energy_eV": {"r²SCAN+rVV10": -0.37, "optB88-vdW": -0.17, "RPBE": 0.11, "signs": "differ, but only by RPBE's"}, "rates": {"about": "By transition-state theory, at kT/h over the highest in free energy of the top and the two sides, with no tunnelling, diffusion or count of equivalent paths. Where two fragments meet, a constant is per site, and is to be multiplied by both coverages. The adsorbate's atoms vibrate harmonically on a rigid slab, with imaginary modes and those under 50 cm⁻¹ raised to that, which understates the entropy of what is loosely bound.", "°C": [200, 300, 400], "forward": {"rev-vdW-DF2_zero_point_change_to_the_top_eV": -0.18, "rev-vdW-DF2_prefactor_over_the_top_at_300_°C_per_s": "3.6e+13", "log10_rate_constant_per_s": {"rev-vdW-DF2": [8.0, 9.0, 9.8], "r²SCAN+rVV10": [6.7, 8.0, 8.9], "optB88-vdW": [7.8, 8.9, 9.7], "RPBE": [10.9, 11.5, 11.9], "range": [4.2, 3.5, 3.0], "range_without_RPBE": [1.3, 1.0, 0.9]}}, "backward": {"rev-vdW-DF2_zero_point_change_to_the_top_eV": -0.01, "rev-vdW-DF2_prefactor_over_the_top_at_300_°C_per_s": "6.5e+14", "log10_rate_constant_per_s": {"rev-vdW-DF2": [4.4, 6.3, 7.6], "r²SCAN+rVV10": [2.0, 4.4, 6.0], "optB88-vdW": [5.4, 7.2, 8.4], "RPBE": [11.5, 12.1, 12.6], "range": [9.5, 7.7, 6.6], "range_without_RPBE": [3.4, 2.8, 2.4]}}, "from_the_gas": {"about": "Of an ideal gas that is trapped at every collision, and then either leaves or takes this step, on 15 sites a nm².", "collisions_per_site_and_s_at_10_Pa": [5200.0, 4700.0, 4300.0], "log10_chance_per_collision": {"rev-vdW-DF2": [0.0, 0.0, 0.0], "r²SCAN+rVV10": [0.0, 0.0, 0.0], "optB88-vdW": [0.0, 0.0, 0.0], "RPBE": [-0.1, -0.7, -1.4], "range": [0.1, 0.7, 1.4], "range_without_RPBE": [0.0, 0.0, 0.0]}}}, "in_rev-vdW-DF2": {"apart": {"Rh(Me-amd)(CO)2*": "Rh to 3 Rh; N to 1 Rh; C to 3 Rh; C to 1 Rh", "Rh(CH3NC(CH3)NCH2)(CO)2*": "Rh to 3 Rh; N to 1 Rh (×2); C to 1 Rh (×2); C to 3 Rh", "H*": "H to 3 Rh"}, "along_the_path": {"before": {"eV_against_the_top_on_the_structures_mesh": -0.42, "parting_C13–H16_Å": 1.12, "bonded": "Rh to 3 Rh; C to 1 Rh (×2)"}, "top": {"eV_against_the_top_on_the_structures_mesh": 0.0, "parting_C13–H16_Å": 1.58, "bonded": "Rh to 3 Rh; C to 1 Rh (×3); H to 1 Rh"}, "after": {"eV_against_the_top_on_the_structures_mesh": -0.41, "parting_C13–H16_Å": 2.4, "bonded": "Rh to 3 Rh; C to 1 Rh (×3); H to 3 Rh"}}, "at_the_top": {"bonds_to_the_slab_Å": {"Rh1–Rh(s)": [2.58, 2.67, 2.69], "C13–Rh(s)": [2.54], "H16–Rh(s)": [1.72], "C17–Rh(s)": [1.94], "C19–Rh(s)": [1.93]}, "own_bonds_Å": {"Rh1–N6": 2.09, "C2–N6": 1.44, "Rh1–C7": 2.54, "N6–C7": 1.32, "C7–C8": 1.49, "Rh1–N12": 2.06, "C7–N12": 1.37, "N12–C13": 1.37, "Rh1–C17": 2.08, "C17–O18": 1.18, "Rh1–C19": 2.06, "C19–O20": 1.18}, "bader_charge_e": -0.1, "bader_charges_e": {"Rh1": 0.57, "C2": 0.35, "N6": -1.11, "C7": 1.0, "C8": 0.0, "N12": -1.09, "C13": 0.39, "C17": 0.82, "O18": -1.09, "C19": 0.83, "O20": -1.09}, "work_function_eV": {"clean": 5.42, "with_it": 4.76}, "d_band_centre_of_the_bonded_atoms_when_clean_eV": -1.77, "largest_move_of_a_slab_atom_Å": 0.22, "wavenumbers_cm-1": "840i 43 57 58 70 82 94 98 107 122 143 166 192 210 217 233 253 278 318 344 370 385 411 428 438 462 493 536 562 576 672 786 920 998 1006 1066 1087 1119 1147 1246 1338 1351 1385 1405 1412 1415 1427 1439 1475 1566 1808 1821 2851 2886 2966 2970 2992 3016 3051 3056", "structure_Å": "Rh1 0.00 0.00 2.21; C2 -2.14 -2.04 3.64; H3 -2.13 -2.85 4.39; H4 -2.78 -1.23 4.00; H5 -2.59 -2.44 2.71; N6 -0.82 -1.53 3.37; C7 0.31 -2.19 3.45; C8 0.53 -3.62 3.82; H9 -0.35 -4.05 4.31; H10 0.73 -4.20 2.90; H11 1.40 -3.72 4.48; N12 1.32 -1.34 3.05; C13 2.55 -1.72 2.61; H14 2.97 -2.65 3.03; H15 3.29 -0.92 2.54; H16 2.42 -2.56 1.27; C17 -1.69 1.21 2.12; O18 -2.33 1.63 3.02; C19 1.40 1.50 2.05; O20 1.86 2.11 2.95; Rh(s) -0.06 -1.31 -0.02; Rh(s) -1.45 1.06 0.21; Rh(s) 1.34 1.09 0.17; Rh(s) 2.68 -1.31 0.11"}}, "notes": ["Whatever has over nine atoms other than H is in a wider cell than the rest. Each energy is taken against its own cell's clean slab."], "doubts": ["Some of these results are doubtful; see the notes after them."], "notes_on_the_results": {"doubts": ["Rh(Me-amd)(CO)2* has a ligand that touches its Rh only by another atom than the usual C, which is 2.60 Å away.", "Rh(CH3NC(CH3)NCH2)(CO)2* has a ligand that touches its Rh only by another atom than the usual C, which is 2.82 Å away."]}, "run_times": ["a search for a fragment's poses with the learned potential PET-MAD (120 atoms): 2,304 s on 16 vCPUs (AMD EPYC).", "a search for a step's saddles with the learned potential PET-MAD (120 atoms): 1,268 s on 16 vCPUs (AMD EPYC).", "rev-vdW-DF2 search for a saddle and its ends in our DFT code, with the learned potential PET-MAD choosing the steps, 2 runs (120 atoms): 1,497 to 2,532 s each on 16 vCPUs (AMD EPYC, Intel Xeon).", "rev-vdW-DF2 relaxation of a slab in our DFT code (100 atoms): 59 s on 16 vCPUs (AMD EPYC).", "rev-vdW-DF2 single point on a slab in our DFT code, with a search for lower electronic states, 3 runs (100 to 120 atoms): 37 to 924 s each on 16 vCPUs (AMD EPYC).", "r²SCAN+rVV10 single point on a slab in our DFT code, with a search for lower electronic states, 2 runs (100 to 120 atoms): 352 to 878 s each on 16 vCPUs (AMD EPYC, Intel Xeon).", "optB88-vdW single point on a slab in our DFT code, with a search for lower electronic states, 2 runs (100 to 120 atoms): 75 to 150 s each on 16 vCPUs (AMD EPYC).", "RPBE single point on a slab in our DFT code, with a search for lower electronic states, 2 runs (100 to 120 atoms): 57 to 144 s each on 16 vCPUs (AMD EPYC, Intel Xeon).", "searches for saddles and their ends with a learned potential, and not DFT (120 atoms): 8 s on one shared H100.", "rev-vdW-DF2 force constants of an adsorbate by finite differences in our DFT code, 4 runs (120 atoms): 1,120 to 3,245 s each on 16 vCPUs (AMD EPYC, Intel Xeon)."]}